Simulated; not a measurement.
{"formula": "AlWO4", "space_group": "Cmmm", "property": "quasiparticle band gap", "method": {"name": "G₀W₀ from r²SCAN, without phonons or spin–orbit coupling", "program": "VASP 6.6.1", "known_error": "We have no test on such magnets, and in our tests on 16 magnetic insulators of 3d metals, G₀W₀ from r²SCAN missed the measured gap, mostly an optical one, by 0.35 eV on average and by 1.1 at worst, and was usually too narrow."}, "notes": ["The d orbitals of W are filled as in the ground state, but neither r²SCAN nor G₀W₀ has a U.", "Whether the gap is direct is judged in the zone of the magnetic cell, which is twice as large as the crystal's primitive cell and folds its bands.", "Spin–orbit coupling on W could move the gap by tenths of an eV or more, either way.", "VASP gives the quasiparticle levels, in the ground state's magnetic order, and our own scripts extrapolate them in k-points and basis and interpolate them between k-points.", "The remaining notes are on the crystal's structure and ground state.", "A measured crystal that otherwise matches it is reported with a distortion to a lower symmetry, which the calculated one lacks.", "The gap in r²SCAN+U may be too narrow, but a U on Mo or W can also open a gap in a crystal that is really a metal.", "The magnetic orders were compared without spin–orbit coupling, which is strong on W, and can change which is lowest.", "r²SCAN+U can choose the wrong magnetic order, or give one to a crystal that really has none.", "A U can give moments to a compound with one d electron that really has none, as it does the metal SrVO₃, and VO₂, whose ions really pair."], "caution": "The crystal's structure or ground state is in some doubt; see the notes after the results.", "values": {"band_gap_eV": 1.53, "gap_type": "indirect", "least_direct_gap_eV": 1.64, "numerical_error_eV": 0.08, "band_gap_with_spin_orbit_eV": null, "band_gap_in_r²SCAN_eV": 0.68, "quasiparticle_weight_at_valence_top": 0.73, "quasiparticle_weight_at_conduction_bottom": 0.73}, "structure": {"cell": {"a": 6.304, "b": 6.469, "c": 2.96}, "sites": [["Al", "2a", 0, 0, 0], ["W", "2c", 0.5, 0, 0.5], ["O", "4h", 0.1973, 0, 0.5], ["O", "4i", 0, 0.2906, 0]], "relaxed_in": "r²SCAN+U (U = 3 eV on W)", "starting_structure": "a calculated one from the Materials Project"}, "ground_state": {"method": "r²SCAN+U", "program": "our DFT code", "energy_above_hull_meV_per_atom": 7, "band_gap_eV": 2.07, "band_gap_with_spin_orbit_eV": 2.01, "magnetic_order": "antiferromagnetic"}, "notes_on_the_results": {"notes": ["By their charge within the atoms' spheres, the states at the top are 61% W d and 20% O p, and those at the bottom 60% W d and 18% O p. In these runs r²SCAN's own gap is 0.68 eV. The electrons' permittivity ε∞, in the RPA on r²SCAN's orbitals, is 6.2 on the finest mesh. The quasiparticles' weights Z are 0.73 at the top and 0.73 at the bottom.", "Convergence: meshes of 8 and 12 k-points, with the screening and the empty bands cut off at 100 eV, put the two edge states 1.46 eV apart. Extrapolating the mesh changes that by +0.01 eV, and extrapolating the basis by +0.06 eV. These steps are numerical, and only their sum is G₀W₀'s gap. The basis's effect was found on a coarse mesh, with cutoffs of up to 400 eV, and carried to these states by a fit on their orbitals. The gap's numerical error is about ±0.08 eV, mostly from the basis.", "With spin–orbit coupling and the spins along c, the gap is 1.44 eV. The shifts are those of like states in self-consistent r²SCAN+U, at the edges' k-points and others near them in energy. That run has a U of 4 eV, starts from the collinear filling of the d orbitals, and tries no other. These values with the coupling are unsure, since on W the coupling may be strong enough to reorder a shell or to bring another level to the gap, which such shifts would miss.", "The remaining notes are on the crystal's structure and ground state.", "The crystal lies 7 meV per atom above another structure of this formula, a measured one (COD 1544388) in space group C2/m.", "A U works against bonds between atoms of Mo or W, and favours moments in their place: in our tests with r²SCAN, it removed the pairs of MoO₂'s measured structure, and took the real La₂Mo₂O₇ from 9 to 67 meV per atom above the hull. Here such atoms have moments and lie near enough to bond, so those moments, the structure and any gap may be false, and the crystal may seem more stable than it is."]}, "run_times": {"this_property": ["Our DFT code, r²SCAN+U single point with band energies (12 atoms, 330 k-points, bands at 3 k-points, spin-polarised): 10 s on 16 vCPUs (AMD EPYC)."]}}